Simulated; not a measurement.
{"formula": "Zr(AsO4)F", "space_group": "C2/m", "property": "quasiparticle band gap", "method": {"name": "G₀W₀ from r²SCAN, without phonons or spin–orbit coupling, but for the values that name the coupling", "program": "dft", "known_error": "In our tests on 47 oxides of early transition metals, G₀W₀ from r²SCAN was nearly always too wide: by 0.3 eV on average against ten band gaps, and by 1.2 against 37 edges of absorption. With Ti, V or Cr that is probably partly because our basis is incomplete."}, "notes": ["The quasiparticles' weights and the gaps between the same states are interpolated between the mesh's points, where other states can leak into them, and so are only rough.", "For the gap with spin–orbit coupling, each band edge is moved as the coupling moves it in r²SCAN.", "Excitons absorb light below this gap: by some tens of meV in a covalent semiconductor, by up to several tenths of an eV in an oxide, and by 1 to 4 eV where molecular ions or separate groups, such as NO₂⁻ or VO₄³⁻, hold them.", "The DFT code gives the quasiparticle levels, and our own scripts extrapolate them in plane waves and k-points and interpolate them onto a denser mesh of k-points.", "Coordinates of k are in the reciprocal axes of the conventional cell."], "caution": "Some of these results are doubtful; see the notes after them.", "structure": {"cell": {"a": 8.833, "b": 6.705, "c": 6.443, "beta": 107.53}, "sites": [["Zr", "4i", 0.2155, 0, 0.1188], ["As", "4i", 0.3501, 0, 0.7072], ["O", "4i", 0.231, 0, 0.4547], ["O", "4i", 0.4574, 0, 0.2646], ["O", "8j", 0.1956, 0.3145, 0.1406], ["F", "4i", 0.0247, 0, 0.8334]], "relaxed_in": "r²SCAN", "starting_structure": "a calculated one from the Alexandria database"}, "values": {"band_gap_eV": 7.56, "gap_type": "direct, or nearly so", "valence_top_at": "near k = (0.33, 0.5, −0.08)", "conduction_bottom_at": "near k = (0.33, 0.5, −0.08)", "least_direct_gap_eV": 7.56, "numerical_error_eV": 0.09, "quasiparticle_weight_at_valence_top": 0.77, "quasiparticle_weight_at_conduction_bottom": 0.81, "gap_between_the_same_states_in_r²SCAN_eV": 5.29, "gap_between_the_same_states_with_bare_exchange_eV": 16.7, "band_gap_with_spin_orbit_eV": 7.56, "least_direct_gap_with_spin_orbit_eV": 7.56}, "ground_state": {"method": "r²SCAN", "program": "dft", "energy_above_hull_meV_per_atom": 0, "band_gap_eV": 5.19, "magnetic_order": "none"}, "notes_on_the_results": {"notes": ["Other k-points, in another valley or along a flat band, lie so near an edge in energy that whether the gap is direct is too close to tell. Taken at face value, the valence band is 0.01 eV lower at a point near k = (0, 0.4, 0) than at a point near k = (0.33, 0.5, −0.08), and the conduction band is 0.03 eV higher at the zone-boundary point k = (1, 0, 0) than at a point near k = (0.33, 0.5, −0.08).", "In r²SCAN the valence-band top is at a point near k = (0, 0.33, 0), where G₀W₀'s band is too near its own top to tell which is higher.", "In r²SCAN the conduction-band bottom is at the zone-boundary point k = (1, 0, 0), where G₀W₀'s band is too near its own bottom to tell which is lower.", "In r²SCAN, G₀W₀'s two edge states come out about 0.1 eV farther apart than r²SCAN's own band edges, either because they are other states or because their levels are interpolated.", "On 30 k-points, with the screening and the empty bands cut off at 100 eV, G₀W₀'s gap is an unconverged 7.26 eV. Extrapolating the mesh, from 18 and 30 points, changes that by 0.00 eV. Extrapolating the basis, by runs with harder PAW files and cutoffs of up to 260 eV on a coarser mesh, and by a remainder that is fitted to higher cutoffs in small cells, changes it by +0.30 eV. An edge lies between the mesh's points, where the correction is interpolated. The numerical error is about ±0.09 eV, mostly from the basis.", "Leaving out phonons usually makes so wide a gap wider than the real one, but G₀W₀ itself can fall short here, and the two errors then partly cancel: against measured gaps with the phonons' narrowing removed, G₀W₀ from r²SCAN was 0.3 eV too narrow in MgO and 0.9 in LiF.", "Spin–orbit coupling changes r²SCAN's gap by under 0.02 eV."]}, "run_times": {"this_property": ["G₀W₀@r²SCAN quasiparticle energies with their ground state, 4 runs (14 atoms): from 11 s (4 k-points, 471 bands, 100 eV screening cutoff) to 47 s (4 k-points, 934 bands, 165 eV screening cutoff) on 4 vCPUs (Intel Xeon), summing to 2.2 min.", "G₀W₀@r²SCAN quasiparticle energies with their ground state, 2 runs (14 atoms): 31 s (30 k-points, 471 bands, 100 eV screening cutoff) and 31 s (4 k-points, 1,790 bands, 260 eV screening cutoff) on 16 vCPUs (Intel Xeon).", "r²SCAN single point with band energies, 2 runs (14 atoms, 48 k-points): 7 s (bands at 2 k-points) and 9 s (bands at 15 k-points) on 4 vCPUs (Intel Xeon).", "r²SCAN+SOC single point with band energies (14 atoms, 48 k-points, with a search for the band edges over many further k-points): 8 s on 16 vCPUs (Intel Xeon).", "Together these used 28 vCPU-minutes."]}}